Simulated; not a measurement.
{"formula": "Tl3UCl7", "space_group": "P1", "property": "Bader charges", "method": {"name": "r²SCAN+U (U = 1 eV on uranium), with Bader's analysis of the density", "program": "our DFT code", "known_error": "In our tests on over 100 crystals, our DFT code's and VASP's mean charges of an element differed by 0.01 e in the median, and by about 0.3 e at most, in perchlorates, where our DFT code's match a calculation with all the electrons."}, "notes": ["A Bader charge is not an oxidation state: in a salt it's usually smaller, and in an alloy it also counts how the atoms share the space.", "Our own script averages the atoms' charges, and gives any maximum of the density on a bond between two like atoms of a non-metal or metalloid to those atoms.", "The values leave out spin–orbit coupling.", "The remaining notes are on the crystal's structure and ground state.", "The ground state's moments on uranium are the spins alone, without the orbital moments that spin–orbit coupling brings. The real moments on uranium, and their order, may be quite different, or they may vanish.", "An order of f orbitals can distort a crystal far more here than it really does.", "In our tests on UO₂, CeO₂ and CeF₃, the gap in r²SCAN+U was about 1 to 3 eV too narrow (against the measured gaps in Chen and Kaltsoyannis, J. Phys. Chem. C 126, 11426, 2022; Lukens et al., Chemical Science, 2023; and Itoh et al., Journal of Luminescence, 2009).", "With spin–orbit coupling a gap in r²SCAN+U is usually too narrow, so it needn't be nearer the real one than the gap without.", "r²SCAN+U can choose the wrong magnetic order, or give one to a crystal that really has none."], "caution": "The crystal's structure or ground state is in some doubt; see the notes after the results.", "structure": {"cell": {"a": 7.229, "b": 7.236, "c": 8.265, "alpha": 110.21, "beta": 112.94, "gamma": 97.58}, "sites": [["Tl", "1a", 0, 0, 0], ["Tl", "1a", 0.1228, 0.7182, 0.4065], ["Tl", "1a", 0.7077, 0.273, 0.4064], ["U", "1a", 0.4176, 0.44, 0.8517], ["Cl", "1a", 0.051, 0.1132, 0.6819], ["Cl", "1a", 0.1335, 0.6357, 0.7722], ["Cl", "1a", 0.3561, 0.4394, 0.1513], ["Cl", "1a", 0.3659, 0.1347, 0.4916], ["Cl", "1a", 0.5705, 0.6361, 0.6824], ["Cl", "1a", 0.7008, 0.8063, 0.1549], ["Cl", "1a", 0.727, 0.2924, 0.9891]], "relaxed_in": "r²SCAN+U (U = 1 eV on uranium)", "starting_structure": "a calculated one from the Alexandria database"}, "values": {"mean_charges_e": {"Tl": 0.78, "U": 2.45, "Cl": -0.68}, "mean_basin_volumes_Å3": {"Tl": 33.1, "U": 18.9, "Cl": 32.0}}, "ground_state": {"method": "r²SCAN+U", "program": "our DFT code", "energy_above_hull_meV_per_atom": 21, "magnetic_order": "ferromagnetic", "kind_of_order_is_decided_in_this_method": false}, "notes_on_the_results": {"notes": ["The basins leave out 4% of the cell, where the density is under 0.001 electrons per bohr³.", "The remaining notes are on the crystal's structure and ground state.", "The crystal's relaxation began in space group Cm with 11 atoms in the primitive cell, and didn't keep that symmetry.", "Started from a learned potential's guess instead, DFT relaxes the crystal into another form, with space group Cm and 33.33 Å³ per atom, which is 9 meV per atom lower, and which the energy above the hull doesn't count.", "The magnetic order is undecided, since the lowest states are too close to rank with confidence. The spins lie 7.2 Å or more apart and hardly couple, so they would be paramagnetic at all but the lowest temperatures.", "The gap depends on the order: in r²SCAN+U and on the same k-points, another state, with opposed spins and no net moment, has a gap that is 0.11 eV wider."]}, "run_times": {"this_property": ["Our DFT code, r²SCAN+U single point with Bader charges (11 atoms, 150 k-points, spin-polarised): 94 s on 16 vCPUs (Intel Xeon)."]}}